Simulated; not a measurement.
{"formula": "CuAl2", "space_group": "I4_1/amd", "property": "electric field gradients and quadrupole couplings", "method": {"name": "r²SCAN", "program": "dft", "known_error": "In our tests on 74 crystals, 83 quadrupole couplings of various elements lay typically 10% from the measured ones, and within 25% four times in five, though small ones can be far off."}, "caution": "Some of these results are doubtful; see the notes after them.", "values": {"sites": null}, "structure": {"origin_choice": 2, "cell": {"a": 2.786, "c": 22.882}, "sites": [["Cu", "4a", 0, 0.75, 0.125], ["Al", "8e", 0, 0.25, 0.3025]], "relaxed_in": "r²SCAN", "starting_structure": "a calculated one from the Alexandria database"}, "ground_state": {"method": "r²SCAN", "program": "dft", "energy_above_hull_meV_per_atom": 120, "magnetic_order": "none"}, "notes_on_the_results": {"notes": ["The gradients are for atoms at rest. Vzz is the tensor's principal value of largest size, in 10²¹ V/m², and η its asymmetry. C_Q is the size of eQVzz/h, for ⁶³Cu, which has spin 3/2 and Q = −220 mb (Stone, IAEA, INDC(NDS)-0833, 2021). None is given as a value, since a gradient at Cu didn't settle.", "The gradient at Cu didn't settle, since its Vzz of about −0.18 changes by 0.08 on a coarser mesh of k-points.", "Vzz at other sites: Al −0.50.", "At another element's site that isn't called unsure, a coarser mesh of k-points may change the gradient by up to a quarter, or by 0.04 × 10²¹ V/m² where it is small.", "The remaining notes are on the crystal's structure and ground state.", "The crystal lies 120 meV per atom above another structure of this formula, one from the Materials Project in space group Fm-3m."]}, "run_times": {"this_property": ["r²SCAN single point with electric field gradients (6 atoms, 4,608 k-points): 6 s on 16 vCPUs (AMD EPYC).", "r²SCAN single point with electric field gradients (6 atoms, 2,048 k-points): 13 s on 4 vCPUs (AMD EPYC).", "Together these used 2.5 vCPU-minutes."]}}